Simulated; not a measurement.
{"formula": "KLiMnBr4", "space_group": "P2_1/m", "property": "refractive index and optical absorption", "method": {"name": "r²SCAN+U+rVV10 by independent particles, moved to HSE06's gap, without excitons, local fields, phonons or spin–orbit coupling", "program": "dft", "known_error": "We have no test on magnets, and in our tests on 54 other crystals with direct gaps over 1.2 eV, it missed the refractive index measured below the gap by 3% on average."}, "notes": ["In a magnet one shift for all transitions is crude, and those within an ion's own shell, which colour many such crystals, are missing.", "The onsets share the error of HSE06's gap. We have no test on such salts of divalent manganese, and in our tests on ten ionic halides without moments, to which it gave 4 to 6 eV, HSE06 was 1.1 to 2.6 eV narrower than the measured band gap.", "The remaining notes are on the crystal's structure and ground state.", "In our tests on five chlorides and bromides, the gap in r²SCAN with a U was up to 1.5 eV too narrow.", "r²SCAN+U+rVV10 can choose the wrong magnetic order, or give one to a crystal that really has none."], "caution": "The crystal's structure or ground state is in some doubt; see the notes after the results.", "structure": {"cell": {"a": 6.56, "b": 7.445, "c": 8.567, "beta": 101.91}, "sites": [["K", "2e", 0.2097, 0.25, 0.0674], ["Li", "2e", 0.3029, 0.25, 0.6597], ["Mn", "2e", 0.7978, 0.25, 0.6518], ["Br", "2e", 0.485, 0.25, 0.4292], ["Br", "2e", 0.6196, 0.25, 0.8916], ["Br", "4f", 0.0633, 0.0017, 0.7254]], "relaxed_in": "r²SCAN+U+rVV10 (U = 1.7 eV on Mn)", "starting_structure": "a calculated one from the Alexandria database"}, "values": {"refractive_index_at_long_wavelengths": 1.75, "electronic_permittivity": 3.08, "refractive_index_at_589_nm": 1.79, "refractive_index_at_589_nm_by_polarisation": {"along b": 1.77, "at 17° from c": 1.78, "at 29° from a": 1.82}, "birefringence_at_long_wavelengths": 0.042, "birefringence_at_589_nm": 0.045, "abbe_number": 32, "onset_of_direct_absorption_at_1_per_μm_eV": 4.87, "onset_above_band_gap_eV": 0.1, "onset_of_direct_absorption_at_10_per_μm_eV": 5.46, "direct_absorption_at_589_nm_per_μm": 0, "efficiency_of_an_ideal_solar_cell_0.5_μm_thick_by_direct_absorption_percent": 0.0}, "ground_state": {"method": "r²SCAN+U+rVV10", "program": "dft", "energy_above_hull_meV_per_atom": 74, "magnetic_order": "antiferromagnetic"}, "notes_on_the_results": {"notes": ["Every transition is moved up by 0.65 eV, which makes the least direct gap 4.76 eV, as in HSE06. That is also its band gap.", "The transition across r²SCAN+U+rVV10's least direct gap, at Γ, is allowed: its Kane energy 2|p|²/m is 1.34 eV, as a mean over polarisations.", "Some polarisation reaches 1 per μm at 4.78 eV, and at 5.30 eV all of them do, a spread of 0.52 eV. The first polarisation lies along b and the last along a, 90° apart.", "Up to 12 eV, the mean ε₂, smoothed by 0.1 eV, has peaks of 2.4 at 6.3 eV, 4.9 at 8.3 eV and 4.7 at 9.7 eV.", "The remaining notes are on the crystal's structure and ground state.", "The crystal's relaxation moved far from the starting structure."]}, "run_times": {"this_property": ["HSE06 single point with band energies (14 atoms, 18 k-points, bands at 8 k-points, spin-polarised): 78 s on 16 vCPUs (Intel Xeon).", "r²SCAN+U+rVV10 single point with independent-particle optics (14 atoms, 90 k-points, 138 bands, k·p interpolation between the k-points, spin-polarised): 1.9 min on 16 vCPUs (Intel Xeon).", "r²SCAN+U+rVV10 single point with independent-particle optics (14 atoms, 90 k-points, 1 k-point for the optics, 46 empty bands, spin-polarised): 96 s on 16 vCPUs (Intel Xeon).", "Together these used 77 vCPU-minutes."]}}